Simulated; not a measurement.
{"formula": "PdPt4Sb2", "space_group": "P4/mmm", "property": "plasma frequency and Fermi velocity", "method": {"name": "r²SCAN", "program": "The DFT code and BoltzTraP2 26.3.1", "known_error": "In our tests on 28 metals, its plasma frequencies missed the measured ones by 13% in the median and were mostly too high, most of all in the magnets Fe and FeSn, at 1.7 and 2.6 times the measured."}, "notes": ["BoltzTraP2 interpolated the bands from 165 irreducible k-points. The sums over the Fermi surface are at 300 K, without spin–orbit coupling. The plasma frequency is Drude's, unscreened. All electrons are taken to have one mean free path λ, which isn't calculated. Correlations that make electrons heavier are left out."], "structure": {"cell": {"a": 3.96, "c": 7.904}, "sites": [["Pd", "1a", 0, 0, 0], ["Pt", "4i", 0, 0.5, 0.2671], ["Sb", "1b", 0, 0, 0.5], ["Sb", "1c", 0.5, 0.5, 0]], "relaxed_in": "r²SCAN", "starting_structure": "a calculated one from the Alexandria database"}, "values": {"plasma_frequency_eV": 4.9, "rms_fermi_velocity_1e5_m_per_s": 6.0, "resistivity_times_mean_free_path_1e-16_ohm_m2": 13.0, "lowest_plasma_frequency_eV": 4.54, "highest_plasma_frequency_eV": 5.54, "resistivity_times_mean_free_path_along_best_axis_1e-16_ohm_m2": 10.5, "resistivity_times_mean_free_path_along_worst_axis_1e-16_ohm_m2": 14.7}, "ground_state": {"method": "r²SCAN", "program": "dft", "energy_above_hull_meV_per_atom": 57, "magnetic_order": "none"}, "notes_on_the_results": {"notes": ["The plasma frequency is 4.54 eV in the ab plane and 5.54 along c, with a root mean square of 4.90. On their own k-mesh, these sums have 0.45 states per eV and atom at the Fermi level.", "The resistivity times λ is 14.7 × 10⁻¹⁶ Ω m² in the ab plane and 10.5 along c, with a harmonic mean of 13.0."]}, "run_times": {"this_property": ["r²SCAN single point with band energies, 2 runs (7 atoms, 384 k-points): 23 s (bands at 72 k-points) and 26 s (bands at 165 k-points) on 4 vCPUs (AMD EPYC).", "r²SCAN single point with band energies (7 atoms, 384 k-points, bands at 320 k-points): 11 s on 16 vCPUs (AMD EPYC).", "BoltzTraP2, band interpolation and Boltzmann transport, 2 runs (7 atoms, 5 bands): 9 s (72 irreducible k-points) and 9 s (165 irreducible k-points) on 4 vCPUs (AMD EPYC).", "Together these used 7.4 vCPU-minutes."]}}